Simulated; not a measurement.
{"formula": "Ba5GeSb2", "space_group": "Pnma", "property": "electric field gradients and quadrupole couplings", "method": {"name": "r²SCAN+rVV10", "program": "dft", "known_error": "In our tests on 74 crystals, 83 quadrupole couplings of various elements lay typically 10% from the measured ones, and within 25% four times in five, though small ones can be far off."}, "notes": ["The gradients are for atoms at rest. Vzz is the tensor's principal value of largest size. A coupling is the size of eQVzz/h, for the isotope's tabulated quadrupole moment Q (Stone, IAEA, INDC(NDS)-0833, 2021). A site's number counts its element's sites in the structure's order.", "Spin–orbit coupling is left out, which can move the gradients at and beside Sb. In our tests it moved some heavy elements' by next to nothing, and Bi's in Bi₂Se₃ by over half.", "The remaining notes are on the crystal's structure and ground state.", "Without spin–orbit coupling, a narrow gap in r²SCAN+rVV10 of a compound of Sb, Te, Hg or Tl can be too wide as well as too narrow."], "caution": "Some of these results are doubtful; see the notes after them.", "structure": {"cell": {"a": 14.012, "b": 10.415, "c": 8.897}, "sites": [["Ba", "4c", 0.0003, 0.25, 0.0561], ["Ba", "4c", 0.2165, 0.25, 0.3283], ["Ba", "4c", 0.2988, 0.25, 0.8497], ["Ba", "8d", 0.0759, 0.0264, 0.6827], ["Ge", "4c", 0.4885, 0.25, 0.0594], ["Sb", "8d", 0.1686, 0.5058, 0.0618]], "relaxed_in": "r²SCAN+rVV10", "starting_structure": "a guess, made by putting other elements into another crystal's structure, and relaxing or resizing it with learned potentials"}, "values": {"sites": {"Ba1": {"Vzz_1e21_V_per_m2": 13.2, "asymmetry": 0.02, "isotope": "137Ba", "quadrupole_coupling_size_MHz": 75.6, "highest_NQR_line_MHz": 37.8}, "Ba2": {"Vzz_1e21_V_per_m2": 5.68, "asymmetry": 0.9, "isotope": "137Ba", "quadrupole_coupling_size_MHz": 32.4, "highest_NQR_line_MHz": 18.3}, "Ba3": {"Vzz_1e21_V_per_m2": 7.75, "asymmetry": 0.03, "isotope": "137Ba", "quadrupole_coupling_size_MHz": 44.2, "highest_NQR_line_MHz": 22.1}, "Ba4": {"Vzz_1e21_V_per_m2": -6.74, "asymmetry": 0.34, "isotope": "137Ba", "quadrupole_coupling_size_MHz": 38.5, "highest_NQR_line_MHz": 19.6}, "Ge": {"Vzz_1e21_V_per_m2": 4.75, "asymmetry": 0.66, "isotope": "73Ge", "quadrupole_coupling_size_MHz": 22.5, "highest_NQR_line_MHz": 3.61}, "Sb": {"Vzz_1e21_V_per_m2": 4.41, "asymmetry": 0.85, "Vzz_axis": "at 86° to its shortest bond (to Ba)", "isotope": "121Sb", "quadrupole_coupling_size_MHz": 57.9, "highest_NQR_line_MHz": 15.7}}}, "ground_state": {"method": "r²SCAN+rVV10", "program": "dft", "energy_above_hull_meV_per_atom": 0, "magnetic_order": "none"}, "notes_on_the_results": {"notes": ["By Löwdin's projections, Sb's p orbital along the axis of Vzz holds 1.33 electrons, and the two across it 1.33 each on average. These counts move charge from anions to cations, so they compare only between sites with like neighbours, and to about 0.03 electron. In our tests an imbalance of under 0.2 electron followed the gradient poorly.", "Where the asymmetry is near 1, Vzz's sign and axis say little."]}, "run_times": {"this_property": ["r²SCAN+rVV10 single point with electric field gradients (32 atoms, 36 k-points): 32 s on 16 vCPUs (AMD EPYC).", "r²SCAN+rVV10 single point (32 atoms, 36 k-points): 55 s on 16 vCPUs (AMD EPYC).", "Together these used 23 vCPU-minutes."]}}